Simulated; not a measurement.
{"step": "MoOBr* → MoBr* + O*", "face": "Mo(110)", "about": "Part of a network of reactions for the thermal atomic layer deposition of Mo on itself. The slab was cut from the crystal at rev-vdW-DF2's lattice (a = 3.149 Å), and is 6.7 Å thick, with its lowest 50% of atoms held. In rev-vdW-DF2's tests of this slab with Cl, CO and an adatom, a finer k-mesh than the energies' moved an energy of adsorption by up to 0.03 eV (1.5%), a wider cell (where the site was the same) by 0.02 eV (0.8%), and more held layers by 0.02 eV (0.9%), where the percentages are of those energies' mean size. ", "method": "Plane-wave PAW DFT in our DFT code. rev-vdW-DF2 made the structures and vibrations, from starts that learned potentials proposed, and r²SCAN+rVV10, optB88-vdW and RPBE are single points on those structures. optB88-vdW is close kin to rev-vdW-DF2, so their agreement shows little, and RPBE has no dispersion, so it binds large fragments too weakly. A star marks what is adsorbed. Each fragment is alone in its cell on a clean face, where a film that grows is crowded and rough. Energies are electronic, with no zero-point energy unless they say so. The slab is Mo64, with its lowest 32 atoms held, in a cell of 1.12 nm² by 22.5 Å, with a dipole correction. Its k-mesh is 2×2 shifted for structures and 3×3 for energies, which are extrapolated from a Gaussian smearing of 0.2 eV. Each energy had a search for lower electronic states. rev-vdW-DF2's also tested for a magnet, and the other methods have spin only where it found one. Wavenumbers are with the slab held still, so by the reduced mass the stretch of a bond to one of its atoms is too low, by up to about half where that atom is much the lighter. Reactants and products are each at their lowest found, and apart, from runs that aren't among those timed here. Atoms count as bonded within 1.22 times the sum of their covalent radii plus 0.1 Å, and hollows of different stacking aren't told apart.", "search": "The learned potential PET-MAD began 18 scans and 40 guesses with the bonds half made, and refined the lowest, which it also tried at 24 other places. Another learned potential climbed from 32 copies of the lowest tops. DFT tried 4 of the lowest paths, and a lower one may exist. Moves between sites and conformers are taken to be faster than the step. One calculator jumped between all these structures, which is the likely cause of any warning on its trajectory's energy.", "known_errors": ["Against 15 barriers of small molecules on Ru, Rh, Ir and NiAl, derived from measurements (three are those of functionals that match molecular beams, one of them RPBE), the mean absolute error was 0.41 eV (46% of the mean size) in rev-vdW-DF2, 0.50 (55%) in r²SCAN+rVV10, 0.35 (39%) in optB88-vdW and 0.16 (18%) in RPBE. On average rev-vdW-DF2 put the 7 from the gas 0.56 eV (77%) too low, the 5 splittings on the surface 0.29 eV (31%) too low and the 3 recombinations 0.28 eV (22%) too high. In rev-vdW-DF2, 29 differences between them of over 0.2 eV (0.87 on average) were 58% off, and 86% had the right sign. So rev-vdW-DF2 missed our pass mark (0.2 eV and 25%, with differences under 50% off and 85% right in sign). RPBE met it. Trends between faces are barely tested. No measured case had a halogen, a precursor or a large ligand, or was on Mo or a silicide.", "In all 26 whole reactions that were checked against tabulated enthalpies (of metal halides, carbonyls and RuO₄), all four methods put the way from the gaseous precursor to the film too far uphill, by a mean 1.6 to 1.9 eV a molecule (47% to 57% of the mean size). Their spread doesn't show this error, and how it's shared among the steps is unknown.", "A random 162 steps were searched again on PET-MAD alone, about three times as hard and from another seed. In rev-vdW-DF2 its top was over 0.1 eV lower (about 14% of a typical barrier) in 24, and that much higher in 11. Only 10 of the lower ones were converged saddles that lead to the products, and those were at most 0.5 eV lower.", "As a test of the program alone, VASP made r²SCAN+rVV10 single points on the same structures for 1099 steps of smaller fragments without spin. Its barriers differed from our DFT code's by a mean 0.004 eV (0.6% of their mean size), and by at most 0.03."], "outcome": "The top is a saddle that was converged on DFT's forces, with a negative curvature along its mode. DFT relaxations from its two sides gave the structures before and after it. Those could stop at 0.05 eV/Å, so either may be a shelf and no true minimum.", "top_above_the_reactants_eV": {"rev-vdW-DF2": 0.35, "r²SCAN+rVV10": 0.33, "optB88-vdW": 0.37, "RPBE": 0.42, "range": "0.09 eV, 24% of their mean size (0.04 eV without RPBE)"}, "reaction_energy_eV": {"rev-vdW-DF2": -0.04, "r²SCAN+rVV10": -0.04, "optB88-vdW": -0.06, "RPBE": -0.11, "range": "0.07 eV, of values near zero (0.02 eV without RPBE)", "signs": "agree"}, "rates": {"about": "By transition-state theory, at kT/h over the highest in free energy of the top and the two sides, with no tunnelling, diffusion or count of equivalent paths. Where two fragments meet, a constant is per site, and is to be multiplied by both coverages. The adsorbate's atoms vibrate harmonically on a rigid slab, with imaginary modes and those under 50 cm⁻¹ raised to that, which understates the entropy of what is loosely bound.", "°C": [200, 300, 400], "forward": {"rev-vdW-DF2_zero_point_change_to_the_top_eV": -0.01, "rev-vdW-DF2_prefactor_over_the_top_at_300_°C_per_s": "2.7e+12", "log10_rate_constant_per_s": {"rev-vdW-DF2": [8.8, 9.4, 9.9], "r²SCAN+rVV10": [9.1, 9.7, 10.1], "optB88-vdW": [8.6, 9.3, 9.8], "RPBE": [8.1, 8.9, 9.4], "range": [1.0, 0.8, 0.7], "range_without_RPBE": [0.5, 0.4, 0.3]}}, "backward": {"rev-vdW-DF2_zero_point_change_to_the_top_eV": -0.01, "rev-vdW-DF2_prefactor_over_the_top_at_300_°C_per_s": "1.7e+12", "log10_rate_constant_per_s": {"rev-vdW-DF2": [8.1, 8.9, 9.4], "r²SCAN+rVV10": [8.4, 9.1, 9.5], "optB88-vdW": [7.8, 8.5, 9.1], "RPBE": [6.7, 7.7, 8.4], "range": [1.7, 1.4, 1.1], "range_without_RPBE": [0.6, 0.6, 0.4]}}}, "in_rev-vdW-DF2": {"apart": {"MoOBr*": "Mo to 4 Mo; Br to 1 Mo; O to 3 Mo", "MoBr*": "Mo to 4 Mo; Br to 1 Mo", "O*": "O to 3 Mo"}, "along_the_path": {"before": {"eV_against_the_top_on_the_structures_mesh": -0.29, "parting_Mo1–O3_Å": 2.16, "bonded": "Mo to 4 Mo; Br to 2 Mo; O to 3 Mo"}, "top": {"eV_against_the_top_on_the_structures_mesh": 0.0, "parting_Mo1–O3_Å": 2.9, "bonded": "Mo to 4 Mo; Br to 3 Mo; O to 3 Mo"}, "after": {"eV_against_the_top_on_the_structures_mesh": -0.57, "parting_Mo1–O3_Å": 3.52, "bonded": "Mo to 4 Mo; Br to 3 Mo; O to 3 Mo"}}, "at_the_top": {"bonds_to_the_slab_Å": {"Mo1–Mo(s)": [2.39, 2.54, 2.56, 3.22], "Br2–Mo(s)": [2.75, 2.82, 2.85], "O3–Mo(s)": [2.05, 2.07, 2.1]}, "own_bonds_Å": {"Mo1–Br2": 2.67}, "bader_charge_e": -1.42, "bader_charges_e": {"Mo1": 0.21, "Br2": -0.52, "O3": -1.1}, "work_function_eV": {"clean": 4.84, "with_it": 4.37}, "d_band_centre_of_the_bonded_atoms_when_clean_eV": -0.21, "largest_move_of_a_slab_atom_Å": 0.13, "wavenumbers_cm-1": "29i 65 104 115 165 213 282 347 448", "structure_Å": "Mo1 0.00 0.00 1.85; Br2 -2.61 -0.33 2.31; O3 2.83 -0.34 1.31; Mo(s) -1.29 -1.30 0.09; Mo(s) -2.32 1.35 0.07; Mo(s) 1.38 -1.29 0.13; Mo(s) 0.40 1.43 -0.01; Mo(s) -4.11 -1.21 0.05; Mo(s) 4.17 -1.30 0.06; Mo(s) 3.13 1.29 0.12"}}, "notes": ["Past the top further bonds part, to give Mo* + Br* + O*, so the path doesn't end at the equation's products, and any backward rate follows only from detailed balance."], "run_times": ["a search for a fragment's poses with the learned potential PET-MAD (67 atoms): 332 s on 16 vCPUs (AMD EPYC).", "a search for a step's saddles with the learned potential PET-MAD (67 atoms): 380 s on 16 vCPUs (AMD EPYC).", "rev-vdW-DF2 search for a saddle and its ends in our DFT code, with the learned potential PET-MAD choosing the steps, 2 runs (67 atoms): 500 to 812 s each on 16 vCPUs (AMD EPYC).", "rev-vdW-DF2 relaxation of a slab in our DFT code (64 atoms): 29 s on 16 vCPUs (AMD EPYC).", "rev-vdW-DF2 single point on a slab in our DFT code, with a search for lower electronic states, 3 runs (64 to 67 atoms): 19 to 345 s each on 16 vCPUs (AMD EPYC).", "r²SCAN+rVV10 single point on a slab in our DFT code, with a search for lower electronic states, 2 runs (64 to 67 atoms): 123 to 159 s each on 16 vCPUs (AMD EPYC).", "optB88-vdW single point on a slab in our DFT code, with a search for lower electronic states, 2 runs (64 to 67 atoms): 37 to 43 s each on 16 vCPUs (AMD EPYC).", "RPBE single point on a slab in our DFT code, with a search for lower electronic states, 2 runs (64 to 67 atoms): 32 to 47 s each on 16 vCPUs (AMD EPYC).", "searches for saddles and their ends with a learned potential, and not DFT (67 atoms): 18 s on one shared H100.", "rev-vdW-DF2 force constants of an adsorbate by finite differences in our DFT code (67 atoms): 326 s on 16 vCPUs (AMD EPYC)."]}